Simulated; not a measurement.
{"formula": "Sc2O3", "space_group": "Ia-3", "property": "point defect", "of": {"defect": "interstitial Si"}, "method": {"name": "DD-RSH-CAM supercell at one k-point, with the atoms relaxed from where r²SCAN left them after a search in PBEsol, and corrected for its size, with r²SCAN's changes of energy in a larger supercell of 160 atoms", "program": "VASP 6.6.1, with our DFT code for the band gap and the permittivities, and pydefect 0.10.1 for the correction", "known_error": "This sort of defect wasn't checked systematically, but donors' levels deeper than 0.1 eV were 0.4 eV from measured ones on average, and anion vacancies' 0.2 eV; those tests had no larger supercell and no relaxation in the hybrid. This method failed a later check on impurities of many sorts, though it would have passed without the cases in Ge. It missed 6 of 24 measured levels, and we allowed at most a fifth. With each missed one put at a band edge, it was off by 19% of the gap on average, and a guess of mid-gap by 28%. That leaves out 82 more, which it hadn't settled or hadn't been run for. Of the 17 in hosts other than Ge it missed 3, and was off by 14%, against that guess's 25%."}, "notes": ["Each charge's spin was chosen at a k-point that splits degenerate levels, and in PBEsol unless another came close there, so a higher one may be the true one. Only its likeliest places were calculated, so a lower one may have been missed. Only the nearest neighbours are listed, so longer bonds may be left out.", "In our tests on nine oxides of Zn, Cd or main-group metals, DD-RSH-CAM's gap was always wider than the measured one, by 0.7 eV on average. So this gap may be too wide, and levels may lie nearer one edge or both than is given.", "The remaining notes are on the crystal's structure and ground state.", "The gap in r²SCAN is typically 20 to 30% too narrow, by our tests."], "caution": "The crystal's structure or ground state is in some doubt; see the notes after the results.", "values": {"host_band_gap_eV": 7.29, "stable_charges": [4, 2, 0, -2], "transition_levels": [{"charges": "+4/+2", "above_valence_band_eV": 4.71, "below_conduction_band_eV": 2.57}, {"charges": "+2/0", "above_valence_band_eV": 5.44, "below_conduction_band_eV": 1.85}, {"charges": "0/-2", "above_valence_band_eV": 6.03, "below_conduction_band_eV": 1.26}]}, "structure": {"cell": {"a": 9.836}, "sites": [["Sc", "8a", 0, 0, 0], ["Sc", "24d", 0.2859, 0, 0.25], ["O", "48e", 0.0955, 0.1415, 0.6312]], "relaxed_in": "r²SCAN", "starting_structure": "a measured one from the Crystallography Open Database"}, "ground_state": {"method": "r²SCAN", "program": "our DFT code", "energy_above_hull_meV_per_atom": 0, "magnetic_order": "none"}, "notes_on_the_results": {"notes": ["Charges from +4 to −2 were calculated, in a supercell of 80 atoms whose images lie 9.8 Å apart. There, at one mean-value k-point, away from Γ, VASP relaxed 30 defect structures with PBEsol, and then, with r²SCAN, the best at each charge that the defect held. A relaxation stops, often at its first step in the second functional, once it is predicted to gain under 4 meV more in the first or 8 meV in the second, and that gain is counted. One that runs out of steps may have up to 50 meV left. The size correction (after Kumagai and Oba) uses a static permittivity of 15.6.", "VASP then relaxed the perfect cell and seven of the defect's structures in DD-RSH-CAM, on the same lattice. The perfect cell's atoms moved by up to 0.02 Å, which gained 0.05 eV, and the defect's structures were given the same moves beforehand. The valence-band top is the perfect cell's highest level, moved by r²SCAN's step from its k-point to the true top. The gap of 7.29 eV is DD-RSH-CAM's by our DFT code on r²SCAN's structure, plus the 0.05 eV by which relaxing widened it at the cell's k-point. DD-RSH-CAM's share of exact exchange falls from 100% at short range to 24% at long range, which is the inverse of the crystal's electronic permittivity, and is half way between at 0.3 Å.", "With r²SCAN, VASP also relaxed the states that are stable or nearly so in a larger supercell, of 160 atoms whose images lie 13.9 Å apart, and corrected them likewise. That changed their energies by +0.02 eV at +4, −0.01 eV at +3, +0.09 eV at +2, +0.01 eV at +1, −0.02 eV at 0, −0.04 eV at −1 and −0.14 eV at −2. DD-RSH-CAM wasn't run in that cell, and its energies at those charges are given the same changes. A still larger cell might move a level by up to as much again, either way.", "As the Fermi level rises through the gap, the defect's charge goes from +4 to +2, then 0, then −2. (+4/+2) lies 4.71 eV above the valence-band top and 2.57 eV below the conduction-band bottom. It takes more than one electron at once (negative U), and there the charge +3 lies 1.21 eV higher. (+2/0) lies 5.44 eV above the valence-band top and 1.85 eV below the conduction-band bottom. It takes more than one electron at once (negative U), and there the charge +1 lies 0.39 eV higher. (0/−2) lies 6.03 eV above the valence-band top and 1.26 eV below the conduction-band bottom. It takes more than one electron at once (negative U), and there the charge −1 lies 0.13 eV higher.", "Counting from the valence-band top, the study from r²SCAN's energies, in HSE06's gap of 5.7 eV, has (+4/+2) at 3.52 eV; (+2/0) at 4.46 eV; (0/−1) at 4.92 eV; (−1/−2) at 5.00 eV. That puts (+4/+2) 2.17 eV, (+2/0) 1.24 eV, (0/−1) 0.77 eV and (−1/−2) 0.69 eV below HSE06's conduction-band bottom.", "At a charge of +2, it has 3 O at 1.69 Å, and one Sc atom has moved 0.9 Å away from it. At a charge of 0, it has 2 O at 1.68 to 1.71 Å, and one O atom has moved 0.8 Å off its site. At a charge of +4, it has 4 O at 1.61 Å. At a charge of −2, it has 2 O at 1.84 Å.", "The defect's own relaxation in DD-RSH-CAM gained 0.08 eV at +4, 0.06 eV at +3, 0.05 eV at +2, 0.05 eV at +1, 0.05 eV at 0, 0.04 eV at −1 and 0.06 eV at −2.", "The following capture's numbers are only for information, and aren't settled, since one of its two states isn't counted as stable. At a charge of 0 the defect can capture a hole from the valence-band top, which frees 5.04 eV. The atoms then move, by 1.6 amu^½ Å in mass-weighted distance, and give 0.98 eV to phonons, so the emission peaks at 4.07 eV. Of that relaxation, 0.35 eV is the correction for the cell's size, mostly for the ions' polarisation beyond it. The motion and its forces are only those within the cell. By the forces that set off that motion, the phonons' mean energy is 75 meV, and so the Huang–Rhys factor is 13. That makes the band 0.64 eV wide at half its height in the cold, and 0.67 eV at 300 K. The two states' parabolas cross 4.2 eV up, which is the classical barrier to capture without light. Any error in DD-RSH-CAM's gap passes into these energies. This capture is at the level (+1/0), 5.04 eV above the valence-band top and 2.24 eV below the conduction-band bottom. That isn't among the levels above, since the state at a charge of +1 misses being stable by 0.39 eV where it comes nearest. In that state, with one unpaired electron and 33% of the atoms' spin on one Si, it has 2 O at 1.65 Å, and one O atom has moved 0.8 Å off its site.", "The functionals r²SCAN, HSE06 and DD-RSH-CAM agree that this defect can turn positive (a donor level) or negative (an acceptor level), but not on its charges: in r²SCAN it is stable at a charge of +4, +2, 0, −1 and −2; in HSE06 and DD-RSH-CAM at +4, +2, 0 and −2. A level counts here however deep it is, and needn't dope the crystal. Further charges may be stable in HSE06. Of the levels that can be compared, (0/−2) differs most: HSE06 and DD-RSH-CAM put it 89% and 83% of the way up their gaps, and differ by 6% of the gap. These results aren't independent: each hybrid starts from r²SCAN's structures and spins and tries no other charge, and r²SCAN takes HSE06's band edges.", "Across a series of dopants between the atoms in this crystal, r²SCAN, HSE06 and DD-RSH-CAM mostly agree on the trend of the levels that all three give as values. Among 12 dopants, 86 pairs of those levels have the same charges and lie at least 5% of the gap apart in some functional, and all three put 81 of these pairs in the same order. That leaves out any level that one of them doesn't settle, on which they may agree less. On whether a dopant can turn positive, negative, both or neither anywhere in the gap, they agree for 13 of the 13 whose stable charges all three give.", "The remaining notes are on the crystal's structure and ground state.", "Only estimates put some other structures of this formula higher, so one may still be lower. They rest partly on a stored DFT result in ABINIT's r²SCAN, shifted by a fit to the scale of our DFT code's r²SCAN, and partly on a structure that a learned potential relaxed, and DFT didn't."]}, "run_times": {"this_property": ["Our DFT code, r²SCAN DFPT permittivity and Born charges with their ground state (40 atoms, 3×3×3 k-mesh, further k-points of its own for the field's response): 35 s on 16 vCPUs (AMD EPYC).", "Our DFT code, RPA@r²SCAN dielectric matrix at one q-point with its ground state (40 atoms, 1 k-point, 1,985 empty bands, 150 eV screening cutoff): 77 s on 16 vCPUs (Intel Xeon).", "Our DFT code, DD-RSH-CAM single point (40 atoms, 3×3×3 k-mesh): 1.9 min on 16 vCPUs (AMD EPYC).", "Our DFT code, DD-RSH-CAM's screened stand-in single point with band energies (40 atoms, 3×3×3 k-mesh, bands at 3 k-points): 4.7 min on 16 vCPUs (Intel Xeon).", "Our DFT code, r²SCAN single point (40 atoms, 3×3×3 k-mesh): 9 s on 4 vCPUs (AMD EPYC).", "Our DFT code, HSE06 single point with band energies (40 atoms, 3×3×3 k-mesh, bands at 3 k-points): 2.1 min on 16 vCPUs (AMD EPYC).", "Our DFT code, r²SCAN single point with band energies (40 atoms, 4×4×4 k-mesh, bands at 4 k-points): 6 s on 16 vCPUs (AMD EPYC).", "Our DFT code, r²SCAN DFPT Γ-point phonons, permittivity and Born charges with their ground state (40 atoms, 3×3×3 k-mesh, further k-points of its own for the field's response): 77 s on 16 vCPUs (AMD EPYC).", "pydefect, finite-size charge corrections, 44 runs: 2 to 4 s each on 4 vCPUs, summing to 1.7 min.", "Its runs, timed or not, include those on the perfect crystal, and the semilocal search for the defect's structures."]}}